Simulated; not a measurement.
{"formula": "CuAlS2", "space_group": "I-42d", "property": "shifts of the vibrations at Γ with pressure", "method": {"name": "harmonic modes at Γ, from force constants by perturbation theory in r²SCAN, in cells with 2% less and more volume, with the shape and atoms relaxed", "program": "The DFT code, with our own scripts for the modes and their slopes", "known_error": "In our tests on 14 insulators without moments, half of 62 measured slopes, all under 10 cm⁻¹ per GPa, were met within 0.4, and nine in ten within 1.1."}, "notes": ["A Grüneisen parameter is −d ln ν/d ln V, and a slope is that times the frequency over the bulk modulus, both at zero pressure and 0 K.", "In our tests, two codes' Grüneisen parameters differed by up to 0.15 for lines above 170 cm⁻¹, and mostly by up to 0.4 for those from 90 to 150, and none under 90 was compared. For a line near 90 cm⁻¹ that pressure softens fast, they were −5.9 and −4.4.", "Polar modes are taken at their transverse frequencies.", "The remaining notes are on the crystal's structure and ground state.", "r²SCAN puts Cu's and Ag's filled d levels too high, so such a compound's gap is typically 0.6 to 1.1 eV too narrow, and can close."], "values": {"highest_mode_slope_cm-1_per_GPa": 7.0, "highest_mode_gruneisen_parameter": 1.4, "least_gruneisen_parameter_of_modes_from_50_cm-1": -0.1, "modes": [{"frequency_cm-1": 82, "symmetry": "E", "allowed_in": "Raman and infrared", "gruneisen_parameter": -0.1, "slope_cm-1_per_GPa": 0.0, "kinetic_energy_and_motion": "Cu 81%, S 16%"}, {"frequency_cm-1": 118, "symmetry": "B2", "allowed_in": "Raman and infrared", "gruneisen_parameter": 0.9, "slope_cm-1_per_GPa": 1.2, "kinetic_energy_and_motion": "Cu 47%, Al 29%, S 25%"}, {"frequency_cm-1": 144, "symmetry": "E", "allowed_in": "Raman and infrared", "gruneisen_parameter": 1.5, "slope_cm-1_per_GPa": 2.4, "kinetic_energy_and_motion": "Cu 48%, S 27%, Al 25%"}, {"frequency_cm-1": 215, "symmetry": "E", "allowed_in": "Raman and infrared", "gruneisen_parameter": 0.78, "slope_cm-1_per_GPa": 1.9, "kinetic_energy_and_motion": "S 48%, Al 36%, Cu 16%"}, {"frequency_cm-1": 268, "symmetry": "E", "allowed_in": "Raman and infrared", "gruneisen_parameter": 2.21, "slope_cm-1_per_GPa": 6.7, "kinetic_energy_and_motion": "S 83%; stretches Cu–S"}, {"frequency_cm-1": 271, "symmetry": "B2", "allowed_in": "Raman and infrared", "gruneisen_parameter": 1.86, "slope_cm-1_per_GPa": 5.7, "kinetic_energy_and_motion": "S 79%; stretches Cu–S"}, {"frequency_cm-1": 319, "symmetry": "A1", "allowed_in": "Raman", "gruneisen_parameter": 1.42, "slope_cm-1_per_GPa": 5.1, "kinetic_energy_and_motion": "S 100%"}, {"frequency_cm-1": 430, "symmetry": "E", "allowed_in": "Raman and infrared", "gruneisen_parameter": 1.29, "slope_cm-1_per_GPa": 6.3, "kinetic_energy_and_motion": "Al 63%, S 37%; stretches Al–S"}, {"frequency_cm-1": 438, "symmetry": "E", "allowed_in": "Raman and infrared", "gruneisen_parameter": 1.39, "slope_cm-1_per_GPa": 6.9, "kinetic_energy_and_motion": "Al 53%, S 47%; stretches Al–S"}, {"frequency_cm-1": 442, "symmetry": "B2", "allowed_in": "Raman and infrared", "gruneisen_parameter": 1.4, "slope_cm-1_per_GPa": 7.0, "kinetic_energy_and_motion": "S 54%, Al 46%; stretches Al–S"}], "other_modes_as_cm-1_and_gruneisen_parameter": [[107, 1.8], [263, 0.86], [293, 1.68], [370, 1.04], [440, 1.35]], "bulk_modulus_GPa": 88, "percent_change_of_axes_for_1_percent_of_volume": {"a": 0.36, "c": 0.28}}, "measured": ["The measured highest Raman-active phonon that isn't an LO mode is 446 cm⁻¹, at room temperature, by Raman scattering, on a single crystal (Bairamov et al., Journal of Applied Physics, 1996).", "A measured frequency includes anharmonicity, which a harmonic one leaves out, and a mode that the measurement doesn't see can lie higher.", "Measured: bulk modulus 94 GPa (chalcopyrite).", "Measured: bulk modulus 99 GPa (chalcopyrite)."], "structure": {"cell": {"a": 5.294, "c": 10.478}, "sites": [["Cu", "4a", 0, 0, 0], ["Al", "4b", 0, 0, 0.5], ["S", "8d", 0.2568, 0.25, 0.125]], "relaxed_in": "r²SCAN", "starting_structure": "a measured one from the Crystallography Open Database"}, "ground_state": {"method": "r²SCAN", "program": "dft", "energy_above_hull_meV_per_atom": 0, "magnetic_order": "none"}, "notes_on_the_results": {"notes": ["A separate calculation of its harmonic spectrum, by frozen waves, found no imaginary mode at its own wavevectors."]}, "run_times": {"this_property": ["r²SCAN relaxation in a fixed cell, 5 runs (8 atoms, 245 k-points): from 10 s (1 step) to 35 s (3 steps) on 4 vCPUs (AMD EPYC), summing to 1.8 min.", "r²SCAN DFPT Γ-point phonons with their ground state, 3 runs (8 atoms, 5×5×5 k-mesh): 61 to 89 s each on 16 vCPUs, summing to 3.9 min.", "Together these used 69 vCPU-minutes."]}}